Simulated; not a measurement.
{"formula": "Gd2B4O9", "space_group": "P-1", "property": "effective masses", "method": {"name": "r²SCAN without spin–orbit coupling or phonons, as the bare bands' conductivity masses, averaged over each edge's carriers at 300 K", "program": "The DFT code and BoltzTraP2 26.3.1", "known_error": "We have no test on magnets or on bands as narrow as its electrons' and holes', whose masses depend strongly on the functional, and whose real carriers often hop as small polarons."}, "notes": ["A carrier's mass is the harmonic mean over directions.", "The distance to the next band is the least at one k-point, among the states within 0.1 eV of the edge.", "Spin–orbit coupling on its heavy atoms can change the masses markedly.", "The moments are held in their order, which a real crystal may have lost at 300 K. Another order, even of nearly the same energy, can halve or double a heavy mass.", "Values are capped at 50 mₑ. A heavier mass is only rough, and the interpolation's noise can make it far too light.", "Coordinates of k are in the reciprocal axes of the conventional cell.", "The remaining notes are on the crystal's structure and ground state.", "The measured crystal that matches it was made under high pressure, and may be only metastable at normal pressure.", "The gap in r²SCAN is typically 20 to 30% too narrow, by our tests.", "r²SCAN can choose the wrong magnetic order, or give one to a crystal that really has none."], "caution": "Some of these results are doubtful; see the notes after them.", "values": {"electron_mass_mₑ": "over 50", "electron_masses_by_direction_mₑ": {"at 3° from [011]": "over 50", "at 12° from [01−1]": "over 50", "at 10° from the normal to the bc plane": "over 50"}, "electron_density_of_states_mass_mₑ": "over 50", "conduction_bottom_at": "zone-boundary point k = (0, 0, 0.5)", "distance_to_the_next_conduction_band_of_its_spin_eV": 0.0, "hole_mass_mₑ": 7.8, "hole_masses_by_direction_mₑ": {"at 10° from the normal to the ac plane": 4.1, "at 12° from a": 12, "at 12° from the normal to the ab plane": 18}, "hole_density_of_states_mass_mₑ": 8.5, "effective_density_of_valence_states_at_300_K_per_cm3": 6.2e+20, "valence_top_at": "zone-boundary point k = (0, 0.5, −0.5)", "distance_to_the_next_valence_band_of_its_spin_eV": 0.09}, "structure": {"cell": {"a": 6.2, "b": 6.482, "c": 7.522, "alpha": 102.28, "beta": 97.06, "gamma": 102.55}, "sites": [["Gd", "2i", 0.0475, 0.0917, 0.2847], ["Gd", "2i", 0.3868, 0.6774, 0.3586], ["B", "2i", 0.1264, 0.3566, 0.6527], ["B", "2i", 0.1617, 0.6786, 0.9256], ["B", "2i", 0.2296, 0.3345, 0.981], ["B", "2i", 0.4949, 0.1487, 0.188], ["O", "2i", 0.0051, 0.7855, 0.0177], ["O", "2i", 0.0412, 0.5359, 0.7485], ["O", "2i", 0.0768, 0.8159, 0.4425], ["O", "2i", 0.2615, 0.2642, 0.7908], ["O", "2i", 0.2728, 0.5691, 0.0388], ["O", "2i", 0.2787, 0.4062, 0.5255], ["O", "2i", 0.3135, 0.864, 0.8805], ["O", "2i", 0.3604, 0.2818, 0.1401], ["O", "2i", 0.4337, 0.0482, 0.3226]], "relaxed_in": "r²SCAN", "starting_structure": "a measured one from the Crystallography Open Database"}, "ground_state": {"method": "r²SCAN", "program": "dft", "energy_above_hull_meV_per_atom": 0, "magnetic_order": "antiferromagnetic", "kind_of_order_is_decided_in_this_method": false}, "notes_on_the_results": {"notes": ["The conduction band comes within 0.02 eV of its bottom at the zone-boundary point k = (0, 0.5, −0.5) too.", "Electrons, whose edge lies at the zone-boundary point k = (0, 0, 0.5): 1700 mₑ at 3° from [011], 3300 at 12° from [01−1] and 3700 at 10° from the normal to the bc plane, with a harmonic mean of 2600. Their band comes within 0.02 eV of that edge at the zone-boundary point k = (0, 0.5, −0.5), where the gap counts as direct. Their density-of-states mass, with all bands and valleys, is 67 mₑ. At the edge's own wavevector, the next band of its spin lies 0.02 eV higher. Among the states within 0.1 eV of the edge, that vertical distance falls to zero.", "HSE06 puts the conduction bottom at zone-boundary point k = (0.5, −0.5, 0.5), so the electrons' masses may differ from these.", "The conduction bottom is probably gadolinium's empty 4f level, as it chiefly was in 161 of the 162 similar crystals with such heavy electrons whose edges we analysed. The electrons' masses then depend strongly on where that level falls, and in one repeat a second code's was nearly three times as heavy.", "The remaining notes are on the crystal's structure and ground state.", "The magnetic order is undecided, since the lowest states are too close to rank with confidence.", "The gap depends on the order: in r²SCAN and on the same k-points, another state, with a net moment of 7.0 μB per formula unit, has a gap that is 0.05 eV narrower."]}, "run_times": {"this_property": ["r²SCAN single point with band energies, 5 runs (30 atoms, 144 k-points, spin-polarised): from 58 s (bands at 1 k-point) to 3.7 min (bands at 320 k-points) on 16 vCPUs (AMD EPYC), summing to 13 min.", "BoltzTraP2, band interpolation and Boltzmann transport (30 atoms, 38 bands, 372 irreducible k-points): 12 s on 4 vCPUs (Intel Xeon).", "Together these used 3.5 vCPU-hours."]}}